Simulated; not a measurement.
{"material": "amorphous Ga₀.₉Ta₀.₁O₁.₆ on monolayer MoSe₂", "family": "amorphous insulators on monolayer channels", "design": {"channel": "MoSe2", "host": "Ga", "guest": "Ta", "share": 0.1, "nitrogen": 0}, "what": "one periodic stack of amorphous Ga₀.₉Ta₀.₁O₁.₆ and monolayer MoSe₂, with two interfaces", "formula": "Ga49Mo12Ta5H8O90Se24", "method": "A stack is periodic, with one perfect trigonal prismatic sheet of 12 formula units between the two faces of a film of the insulator. The film was melted and quenched alone by the learned potential PET-MAD, with every mass set to 25 u, and four hydrogens on each face, which extra anions balance (two H₂O in an oxide). Restraints kept it within 21 Å, the anions apart, and each hydrogen on an anion near its face. That potential, with D3's dispersion, laid the sheet on the film and set the stack's height. Then r²SCAN+rVV10 relaxed its atoms for up to about eight steps at Γ, and r²SCAN at one other k-point lined up the sheet and the film's middle by the potentials at their atoms. The insulator's edges are medians over 6 cells of the glass alone, which PET-MAD quenched and r²SCAN relaxed. They are from PBE0 with 1/ε∞ of exact exchange, in one snapshot of PET-MAD's zero-point and 300 K vibrations. The sheet is cut from the 2H crystal, as r²SCAN+rVV10 relaxes that. Its edges are the free sheet's in HSE06, each moved as spin–orbit coupling moves r²SCAN's. The code is our DFT code, but for the crystal, the spin–orbit shifts and the glass's ε∞, which are VASP's.", "check_against_measurements": {"summary": "This method failed its check, against 20 barriers for holes by photoemission on MoS₂ and WS₂ of one or more layers. A change of insulator was 1.31 eV off (root mean square), where 0.5 was allowed and predicting no change gives 1.28. The values were 1.0 eV off, and the worst, one each of TiO₂ and ZnO, 2.5 eV. Three changes of channel on silica were 0.95 eV off, against 0.57. Six conduction edges by internal photoemission were from 0.4 eV too low to 1.4 eV too high. These figures are from before hydrogen was tethered to the anions in the melt. The channel's gap, which the barrier for electrons subtracts, is unchecked, as are the density, the permittivity and the bonds.", "properties": {}}, "caveats": ["The barriers rest on the dipoles of the film's faces, which the potential and the assumed amount of hydrogen set, and the standard errors leave that out. The potential feels no long-range field, and nothing keeps a film unpolarised. So a stack's barriers are for the film's middle, between faces whose own can differ by 2 eV. An insulator that is grown on a sheet may meet it quite differently, and its screening of the sheet's gap isn't included.", "A stack has a gap if r²SCAN gives it over 0.3 eV at its one k-point. The others are averaged in, and the mean is unsound if they are the majority.", "By our own rule, a cell is partly crystallised if its cations' strongest Bragg peak is over half a perfect crystal's. Glassy ones have 0.15 to 0.4 of it, and some lie between.", "The hybrid's gaps of these glasses can miss those of real films by about 2 eV either way. Silica's is 9.9 eV against a measured 8.9 (Afanas'ev and Stesmans, 2000).", "The quick quench leaves defects in some films, such as molecules of water, or silicon with under four anions."], "this_stack": {"electron_barrier_ev": 0.268, "hole_barrier_ev": 2.933, "r2scan_gap_at_one_k_point_ev": 1.895}, "mean_of_all_stacks": {"electron_barrier_ev": 0.039, "hole_barrier_ev": 3.161, "percent_with_a_gap": 100.0}, "partly_crystallised": false, "strongest_bragg_peak_of_the_cations": 0.242, "closest_pair_across_without_hydrogen": {"atoms": "Se–O", "angstrom": 3.1}, "hydrogens_on_no_anion": 0, "oxygens_with_two_or_more_hydrogens": 0, "quench_ps": 15.3, "structure_from_learned_potential": {"lattice_angstrom": [[11.46, 0.0, 0.0], [-5.73, 9.924, 0.0], [0.0, 0.0, 25.761]], "sites_fractional": [["Mo", 0.1761, 0.686, 0.0629], ["Se", 0.8437, 0.3536, 0.9979], ["Se", 0.8434, 0.3555, 0.1254], ["Mo", 0.3437, 0.0186, 0.0633], ["Se", 0.0102, 0.6875, 0.9983], ["Se", 0.0089, 0.6852, 0.1273], ["Mo", 0.1766, 0.1865, 0.0636], ["Se", 0.8436, 0.8534, 0.9994], ["Se", 0.8427, 0.8525, 0.1279], ["Mo", 0.3429, 0.5193, 0.0633], ["Se", 0.0095, 0.1865, 0.9996], ["Se", 0.0093, 0.1873, 0.1276], ["Mo", 0.5093, 0.8521, 0.0631], ["Se", 0.177, 0.5199, 0.9986], ["Se", 0.1763, 0.5201, 0.1273], ["Mo", 0.5088, 0.3535, 0.0629], ["Se", 0.1774, 0.0193, 1.0], ["Se", 0.1771, 0.0194, 0.1276], ["Mo", 0.6756, 0.6856, 0.0634], ["Se", 0.3414, 0.352, 0.9988], ["Se", 0.3432, 0.3531, 0.1278], ["Mo", 0.8426, 0.0197, 0.0635], ["Se", 0.5094, 0.6855, 0.9989], ["Se", 0.5091, 0.6859, 0.1276], ["Mo", 0.6771, 0.1867, 0.0623], ["Se", 0.3433, 0.8526, 0.9988], ["Se", 0.3423, 0.8509, 0.1271], ["Mo", 0.8428, 0.5208, 0.0621], ["Se", 0.5093, 0.1862, 0.9985], ["Se", 0.5118, 0.189, 0.1259], ["Mo", 0.0099, 0.8523, 0.0635], ["Se", 0.6743, 0.519, 0.9988], ["Se", 0.6759, 0.5193, 0.1273], ["Mo", 0.0102, 0.3542, 0.0628], ["Se", 0.6766, 0.0188, 0.9987], ["Se", 0.6754, 0.0201, 0.1272], ["Ga", 0.2619, 0.2528, 0.5124], ["O", 0.6147, 0.6795, 0.5544], ["Ga", 0.4037, 0.4517, 0.4027], ["O", 0.7153, 0.3662, 0.3283], ["Ga", 0.8315, 0.5513, 0.316], ["O", 0.6327, 0.919, 0.4825], ["O", 0.8193, 0.4597, 0.7222], ["O", 0.4488, 0.0332, 0.2306], ["O", 0.3987, 0.1164, 0.4421], ["O", 0.9773, 0.2742, 0.719], ["O", 0.334, 0.7554, 0.6794], ["O", 0.7794, 0.2613, 0.23], ["O", 0.0337, 0.4731, 0.4405], ["Ga", 0.2537, 0.3533, 0.6786], ["O", 0.6316, 0.5319, 0.6678], ["Ga", 0.5599, 0.3843, 0.3104], ["O", 0.3698, 0.5138, 0.6439], ["O", 0.7572, 0.6446, 0.8859], ["O", 0.537, 0.3027, 0.2493], ["Ga", 0.2775, 0.9296, 0.4569], ["Ga", 0.682, 0.4001, 0.6728], ["Ga", 0.0355, 0.8483, 0.2785], ["O", 0.5538, 0.2405, 0.7046], ["O", 0.4247, 0.3383, 0.3558], ["Ga", 0.6015, 0.5858, 0.7307], ["Ga", 0.3251, 0.1705, 0.3881], ["Ga", 0.0038, 0.18, 0.464], ["O", 0.2509, 0.417, 0.7446], ["O", 0.0071, 0.4757, 0.7874], ["O", 0.3611, 0.4184, 0.5442], ["O", 0.1175, 0.9533, 0.4425], ["O", 0.8003, 0.7981, 0.3755], ["O", 0.9474, 0.3213, 0.3457], ["Ga", 0.6292, 0.1472, 0.5959], ["Ga", 0.7508, 0.7544, 0.3063], ["O", 0.8687, 0.5881, 0.3883], ["O", 0.448, 0.0672, 0.6173], ["Ga", 0.2442, 0.6982, 0.5145], ["O", 0.9111, 0.3402, 0.5855], ["O", 0.3337, 0.1524, 0.5416], ["O", 0.6379, 0.1049, 0.3124], ["Ta", 0.005, 0.9534, 0.3767], ["Ga", 0.6304, 0.1348, 0.7159], ["O", 0.2811, 0.6061, 0.2704], ["Ga", 0.7034, 0.975, 0.6557], ["O", 0.1577, 0.1145, 0.3585], ["O", 0.5122, 0.6812, 0.7333], ["Ga", 0.6673, 0.6456, 0.8295], ["Ga", 0.724, 0.4455, 0.5499], ["O", 0.165, 0.7442, 0.452], ["O", 0.046, 0.9515, 0.7371], ["O", 0.3793, 0.0666, 0.3416], ["O", 0.5602, 0.7246, 0.8371], ["O", 0.3353, 0.3028, 0.4466], ["Ga", 0.8562, 0.113, 0.7558], ["Ga", 0.4859, 0.2163, 0.4998], ["O", 0.9496, 0.5176, 0.2694], ["O", 0.9385, 0.9373, 0.3039], ["O", 0.6536, 0.9898, 0.5878], ["O", 0.0684, 0.0751, 0.8999], ["O", 0.7603, 0.7002, 0.766], ["Ta", 0.9683, 0.9153, 0.4985], ["Ga", 0.8137, 0.3709, 0.788], ["O", 0.5642, 0.5698, 0.4394], ["O", 0.8645, 0.6981, 0.271], ["O", 0.0671, 0.8295, 0.3543], ["Ga", 0.7668, 0.247, 0.3527], ["O", 0.7453, 0.1763, 0.6566], ["O", 0.927, 0.0071, 0.435], ["O", 0.8761, 0.7878, 0.6674], ["Ta", 0.4333, 0.7053, 0.3171], ["O", 0.2555, 0.198, 0.8078], ["O", 0.3252, 0.0143, 0.7338], ["O", 0.3101, 0.5201, 0.3659], ["O", 0.8584, 0.0185, 0.6914], ["Ta", 0.1035, 0.4349, 0.3841], ["O", 0.7354, 0.4114, 0.8389], ["O", 0.6315, 0.7839, 0.6426], ["O", 0.7563, 0.9329, 0.7801], ["O", 0.0842, 0.1298, 0.5138], ["O", 0.3108, 0.8895, 0.5269], ["Ga", 0.7464, 0.6458, 0.4142], ["Ga", 0.8535, 0.8735, 0.7299], ["O", 0.4208, 0.9115, 0.4231], ["Ta", 0.9642, 0.4014, 0.5178], ["O", 0.6055, 0.1611, 0.5223], ["O", 0.6637, 0.5631, 0.3304], ["Ga", 0.1173, 0.1996, 0.8505], ["O", 0.8476, 0.9198, 0.5463], ["O", 0.1918, 0.0148, 0.2598], ["Ga", 0.0878, 0.3695, 0.7786], ["Ga", 0.0085, 0.5662, 0.7258], ["Ga", 0.6668, 0.8635, 0.5461], ["O", 0.2815, 0.642, 0.5826], ["O", 0.1626, 0.7898, 0.2605], ["Ga", 0.7255, 0.6918, 0.621], ["O", 0.5279, 0.4841, 0.7926], ["O", 0.0744, 0.8788, 0.546], ["Ga", 0.9674, 0.316, 0.6503], ["O", 0.1265, 0.6104, 0.3525], ["Ga", 0.0527, 0.6847, 0.398], ["O", 0.0648, 0.5053, 0.6705], ["O", 0.7404, 0.1896, 0.7734], ["Ga", 0.5634, 0.839, 0.7745], ["O", 0.2157, 0.3887, 0.8446], ["O", 0.1309, 0.4038, 0.5224], ["Ga", 0.3161, 0.9504, 0.2835], ["Ga", 0.6851, 0.1005, 0.4746], ["O", 0.4113, 0.8595, 0.3147], ["O", 0.5799, 0.9562, 0.71], ["O", 0.2036, 0.9965, 0.6399], ["Ga", 0.1354, 0.6249, 0.2799], ["Ga", 0.5043, 0.0175, 0.3658], ["Ga", 0.2492, 0.4632, 0.5804], ["Ga", 0.3087, 0.8413, 0.7394], ["Ga", 0.9933, 0.7006, 0.566], ["O", 0.5233, 0.7586, 0.3809], ["O", 0.8542, 0.7422, 0.4724], ["Ga", 0.0644, 0.8515, 0.6777], ["O", 0.3021, 0.2265, 0.6978], ["Ga", 0.2155, 0.09, 0.7509], ["O", 0.9843, 0.1966, 0.8098], ["O", 0.572, 0.4008, 0.5124], ["Ga", 0.2756, 0.9872, 0.5762], ["Ga", 0.4806, 0.7968, 0.4436], ["Ga", 0.6083, 0.1928, 0.2568], ["O", 0.1154, 0.2968, 0.4166], ["O", 0.0611, 0.6006, 0.5378], ["O", 0.115, 0.7497, 0.7291], ["O", 0.821, 0.4327, 0.4986], ["O", 0.4064, 0.8337, 0.7917], ["O", 0.5898, 0.7392, 0.2817], ["Ga", 0.1877, 0.6594, 0.6363], ["Ga", 0.3783, 0.1208, 0.6714], ["Ga", 0.5211, 0.5351, 0.511], ["O", 0.0806, 0.7337, 0.6283], ["O", 0.6696, 0.3355, 0.6068], ["O", 0.3674, 0.6608, 0.4844], ["O", 0.6644, 0.1437, 0.4083], ["Ga", 0.3445, 0.393, 0.7996], ["O", 0.8699, 0.2111, 0.4858], ["O", 0.8119, 0.616, 0.5799], ["O", 0.1288, 0.3187, 0.6269], ["Ga", 0.4511, 0.6885, 0.6675], ["H", 0.9022, 0.424, 0.2561], ["H", 0.4114, 0.0709, 0.2066], ["H", 0.808, 0.1962, 0.2354], ["H", 0.1942, 0.0854, 0.2815], ["H", 0.1259, 0.0359, 0.8972], ["H", 0.5558, 0.7587, 0.8707], ["H", 0.797, 0.4889, 0.8592], ["H", 0.7842, 0.7244, 0.9065]]}, "structure_after_r2scan": {"lattice_angstrom": [[11.46, 0.0, 0.0], [-5.73, 9.924, 0.0], [0.0, 0.0, 25.761]], "sites_fractional": [["Mo", 0.2644, 0.7036, 0.0592], ["Se", 0.9313, 0.3712, 0.995], ["Se", 0.9316, 0.3703, 0.124], ["Mo", 0.4309, 0.0362, 0.0582], ["Se", 0.0965, 0.7027, 0.9951], ["Se", 0.0979, 0.7036, 0.1242], ["Mo", 0.2645, 0.205, 0.0589], ["Se", 0.9291, 0.8686, 0.9954], ["Se", 0.9311, 0.87, 0.1245], ["Mo", 0.4305, 0.5369, 0.0593], ["Se", 0.0971, 0.2055, 0.9954], ["Se", 0.0983, 0.2043, 0.124], ["Mo", 0.5977, 0.8704, 0.0593], ["Se", 0.2642, 0.5371, 0.9946], ["Se", 0.2646, 0.5378, 0.1242], ["Mo", 0.5971, 0.3703, 0.0592], ["Se", 0.263, 0.0366, 0.9945], ["Se", 0.2647, 0.0377, 0.1228], ["Mo", 0.764, 0.7024, 0.0602], ["Se", 0.4313, 0.3714, 0.9943], ["Se", 0.4306, 0.3705, 0.1239], ["Mo", 0.9312, 0.0369, 0.0596], ["Se", 0.5982, 0.7036, 0.9952], ["Se", 0.5968, 0.7034, 0.1241], ["Mo", 0.7646, 0.204, 0.0593], ["Se", 0.4312, 0.8692, 0.9942], ["Se", 0.4308, 0.8702, 0.1234], ["Mo", 0.9305, 0.5366, 0.06], ["Se", 0.5985, 0.2043, 0.9943], ["Se", 0.5961, 0.2028, 0.1228], ["Mo", 0.0967, 0.8695, 0.0594], ["Se", 0.765, 0.5366, 0.9955], ["Se", 0.7629, 0.5352, 0.1248], ["Mo", 0.0982, 0.3716, 0.0596], ["Se", 0.7651, 0.0373, 0.9949], ["Se", 0.7642, 0.0374, 0.124], ["Ga", 0.2404, 0.249, 0.5138], ["O", 0.592, 0.6754, 0.5557], ["Ga", 0.3822, 0.447, 0.4039], ["O", 0.6965, 0.3645, 0.3304], ["Ga", 0.8141, 0.5483, 0.3183], ["O", 0.6123, 0.9167, 0.4834], ["O", 0.7951, 0.4553, 0.7261], ["O", 0.4316, 0.0308, 0.2298], ["O", 0.3765, 0.1125, 0.443], ["O", 0.9587, 0.2703, 0.7198], ["O", 0.3078, 0.7479, 0.6813], ["O", 0.7608, 0.2724, 0.2267], ["O", 0.0127, 0.4681, 0.4417], ["Ga", 0.2324, 0.3495, 0.6807], ["O", 0.6104, 0.5285, 0.6699], ["Ga", 0.5417, 0.3823, 0.312], ["O", 0.3495, 0.5104, 0.6463], ["O", 0.7284, 0.622, 0.883], ["O", 0.5159, 0.3012, 0.2509], ["Ga", 0.2577, 0.9252, 0.4576], ["Ga", 0.6607, 0.3967, 0.6752], ["Ga", 0.017, 0.845, 0.2793], ["O", 0.5316, 0.2357, 0.7057], ["O", 0.405, 0.3349, 0.3572], ["Ga", 0.578, 0.583, 0.7322], ["Ga", 0.3057, 0.1659, 0.3879], ["Ga", 0.983, 0.1757, 0.4633], ["O", 0.2305, 0.4117, 0.747], ["O", 0.9853, 0.4681, 0.7886], ["O", 0.3397, 0.4142, 0.5461], ["O", 0.0948, 0.9457, 0.444], ["O", 0.781, 0.7959, 0.3769], ["O", 0.9279, 0.3172, 0.3466], ["Ga", 0.6099, 0.1452, 0.5966], ["Ga", 0.7324, 0.7515, 0.3076], ["O", 0.8506, 0.5865, 0.3904], ["O", 0.4284, 0.0657, 0.6179], ["Ga", 0.2237, 0.694, 0.5161], ["O", 0.8862, 0.3275, 0.5857], ["O", 0.3124, 0.1487, 0.5427], ["O", 0.6182, 0.1049, 0.3105], ["Ta", 0.986, 0.9489, 0.3783], ["Ga", 0.6083, 0.1303, 0.7171], ["O", 0.263, 0.6029, 0.2721], ["Ga", 0.6814, 0.9715, 0.6565], ["O", 0.1368, 0.1115, 0.3603], ["O", 0.489, 0.6787, 0.7349], ["Ga", 0.6435, 0.6484, 0.8305], ["Ga", 0.7026, 0.443, 0.5518], ["O", 0.1463, 0.7391, 0.4538], ["O", 0.0239, 0.9472, 0.7375], ["O", 0.3589, 0.0623, 0.3415], ["O", 0.5402, 0.7294, 0.8396], ["O", 0.3158, 0.2997, 0.4485], ["Ga", 0.8361, 0.1092, 0.7563], ["Ga", 0.4644, 0.2134, 0.5005], ["O", 0.9327, 0.5154, 0.2721], ["O", 0.9207, 0.9332, 0.3054], ["O", 0.6319, 0.9863, 0.5887], ["O", 0.0327, 0.0437, 0.8929], ["O", 0.7371, 0.6987, 0.7669], ["Ta", 0.9451, 0.9112, 0.5003], ["Ga", 0.7919, 0.3636, 0.7912], ["O", 0.5426, 0.5662, 0.4408], ["O", 0.8454, 0.6938, 0.2736], ["O", 0.0497, 0.8264, 0.3554], ["Ga", 0.7467, 0.2421, 0.3516], ["O", 0.7233, 0.1715, 0.658], ["O", 0.9055, 0.002, 0.4364], ["O", 0.854, 0.7846, 0.6682], ["Ta", 0.4153, 0.7017, 0.3181], ["O", 0.236, 0.1922, 0.8087], ["O", 0.3024, 0.009, 0.7345], ["O", 0.2914, 0.5185, 0.3676], ["O", 0.8363, 0.0143, 0.6921], ["Ta", 0.0828, 0.432, 0.3848], ["O", 0.7078, 0.3789, 0.8457], ["O", 0.609, 0.78, 0.6442], ["O", 0.7334, 0.9294, 0.7805], ["O", 0.0621, 0.1269, 0.5143], ["O", 0.2905, 0.8861, 0.528], ["Ga", 0.724, 0.6412, 0.4147], ["Ga", 0.8316, 0.8697, 0.7307], ["O", 0.4009, 0.9093, 0.4232], ["Ta", 0.9422, 0.3957, 0.5188], ["O", 0.5861, 0.1597, 0.5228], ["O", 0.6446, 0.5606, 0.334], ["Ga", 0.0945, 0.1872, 0.8518], ["O", 0.8249, 0.9142, 0.5488], ["O", 0.1717, 0.0101, 0.2584], ["Ga", 0.0667, 0.3621, 0.781], ["Ga", 0.9849, 0.5595, 0.7277], ["Ga", 0.6441, 0.8593, 0.547], ["O", 0.2633, 0.6409, 0.5849], ["O", 0.1446, 0.7869, 0.2622], ["Ga", 0.7036, 0.6885, 0.6223], ["O", 0.5063, 0.4844, 0.7949], ["O", 0.0529, 0.8749, 0.547], ["Ga", 0.946, 0.3102, 0.6511], ["O", 0.1087, 0.6087, 0.3541], ["Ga", 0.0348, 0.6829, 0.3994], ["O", 0.0364, 0.4998, 0.6704], ["O", 0.7205, 0.1841, 0.7737], ["Ga", 0.5414, 0.8376, 0.7756], ["O", 0.1914, 0.3771, 0.8469], ["O", 0.1128, 0.4081, 0.5247], ["Ga", 0.2981, 0.9497, 0.2822], ["Ga", 0.6637, 0.0975, 0.4744], ["O", 0.3935, 0.8568, 0.315], ["O", 0.556, 0.9512, 0.7104], ["O", 0.1829, 0.9919, 0.6408], ["Ga", 0.1181, 0.6226, 0.2813], ["Ga", 0.4844, 0.0121, 0.3643], ["Ga", 0.2306, 0.4619, 0.5825], ["Ga", 0.2843, 0.836, 0.7407], ["Ga", 0.9713, 0.6965, 0.5667], ["O", 0.5051, 0.7574, 0.382], ["O", 0.8309, 0.7399, 0.4734], ["Ga", 0.042, 0.8473, 0.6785], ["O", 0.2794, 0.2211, 0.6987], ["Ga", 0.1937, 0.0847, 0.752], ["O", 0.9643, 0.1871, 0.8099], ["O", 0.5511, 0.3973, 0.5141], ["Ga", 0.2552, 0.9837, 0.5771], ["Ga", 0.4598, 0.7942, 0.4442], ["Ga", 0.5897, 0.1931, 0.2542], ["O", 0.0978, 0.2954, 0.4176], ["O", 0.0408, 0.5961, 0.5405], ["O", 0.0911, 0.7434, 0.7307], ["O", 0.804, 0.4353, 0.5011], ["O", 0.3852, 0.8334, 0.7929], ["O", 0.5708, 0.7331, 0.2829], ["Ga", 0.1631, 0.6543, 0.6372], ["Ga", 0.3568, 0.1167, 0.6724], ["Ga", 0.4986, 0.531, 0.5122], ["O", 0.0578, 0.7304, 0.6293], ["O", 0.6514, 0.3339, 0.6089], ["O", 0.3495, 0.6594, 0.4862], ["O", 0.6446, 0.1367, 0.4074], ["Ga", 0.3229, 0.3854, 0.8022], ["O", 0.8493, 0.2076, 0.4857], ["O", 0.7901, 0.6135, 0.5814], ["O", 0.1092, 0.3165, 0.6284], ["Ga", 0.4284, 0.6858, 0.6689], ["H", 0.8834, 0.4265, 0.2548], ["H", 0.3917, 0.0559, 0.2018], ["H", 0.7924, 0.2088, 0.2247], ["H", 0.1763, 0.0869, 0.276], ["H", 0.1045, 0.027, 0.9023], ["H", 0.5474, 0.7717, 0.8726], ["H", 0.7408, 0.469, 0.8595], ["H", 0.8001, 0.7048, 0.8972]]}, "definitions": "The barrier for holes is the channel's valence edge less the insulator's, and that for electrons is the insulator's conduction edge less the channel's. By our own rule, the glass's valence edge passes over one filled level for every 20 anions, which in oxides usually puts it 0.2 to 0.7 eV under the highest, and with nitrogen can put it further. Its conduction edge passes over up to as many empty levels that are spread over fewer than ten atoms.", "run_times": ["r²SCAN and HSE06 on the channel in our DFT code, 2 runs (3 to 12 atoms): 10 to 58 s each on 16 vCPUs (AMD EPYC).", "melt, quench and vibrations of the glass with PET-MAD, 6 runs (120 atoms): 2,611 to 5,065 s each on 4 vCPUs (AMD EPYC).", "r²SCAN relaxation of the glass in our DFT code, 6 runs (120 atoms): 136 to 478 s each on 16 vCPUs (AMD EPYC, Intel Xeon).", "levels of the glass in our DFT code, once with HSE06 and twice with dielectric-dependent PBE0, 6 runs (120 atoms): 366 to 683 s each on 16 vCPUs (AMD EPYC).", "melt and quench of the film with PET-MAD, 16 runs (152 atoms): 1,790 to 2,991 s each on 4 vCPUs (AMD EPYC).", "relaxation of the sheet on the film with PET-MAD and D3, 16 runs (188 atoms): 511 to 848 s each on 4 vCPUs (AMD EPYC).", "r²SCAN+rVV10 relaxation of the stack in our DFT code, 16 runs (188 atoms): 92 to 250 s each on 16 vCPUs (AMD EPYC, Intel Xeon)."]}